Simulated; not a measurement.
{"formula": "CeO2", "space_group": "Fm-3m", "property": "the gap in a hybrid whose exact exchange follows the crystal's screening at every distance", "method": {"name": "a range-separated dielectric-dependent hybrid, starting from the crystal as relaxed in r²SCAN", "program": "dft", "run_in": "DD-RSH-CAM with spin–orbit coupling", "in_general": "DD-RSH-CAM (Chen et al., 2018, Phys. Rev. Materials 2, 073803) has full exact exchange at short range, and at long range a share 1/ε∞, by r²SCAN. Elements beyond Ni bring spin–orbit coupling, except beside some lanthanides. Zero-point motion is omitted. On 37 semiconductors without O or Cu, at measured cells, its mean error was 0.16 eV, and plain HSE06's 0.22. Many oxides' gaps are 0.5 to 1 eV too wide. The DFT code gives the permittivity, the screening and the levels. Our own scripts fit the range, and find the band edges, taking levels between the k-mesh's points from a like hybrid of shorter range.", "caveats": ["Where a band edge is made of f levels, DD-RSH-CAM's gap can be far too wide. In our tests of CeO₂ and ThO₂, whose f shells are empty, it is 5.0 and 7.3 eV, where HSE06 gives 3.6 and 6.1."]}, "notes": ["The DFT code calculated the crystal as relaxed in r²SCAN, with no atom moved, and made its orbitals self-consistent in the dielectric-dependent hybrid DD-RSH-CAM. Here its share of exact exchange falls from 100% at short range to 14.4% at long range, and the rest is PBE's. The share is half way down when two electrons are 0.33 Å apart.", "The share at long range is the inverse of the electronic permittivity, which by perturbation theory in r²SCAN is 6.93.", "Where a band edge is made of f levels, DD-RSH-CAM's gap can be far too wide. In our tests of CeO₂ and ThO₂, whose f shells are empty, it is 5.0 and 7.3 eV, where HSE06 gives 3.6 and 6.1."], "structure": {"cell": {"a": 5.438}, "sites": [["Ce", "4a", 0, 0, 0], ["O", "8c", 0.25, 0.25, 0.25]], "relaxed_in": "r²SCAN", "starting_structure": "a measured one from the Crystallography Open Database"}, "values": {"band_gap_by_DD-RSH-CAM_in_eV": 4.93, "excess_of_the_least_direct_gap_over_the_band_gap_by_DD-RSH-CAM_in_eV": 0.14, "electronic_permittivity_by_r²SCAN": 6.93, "inverse_range_of_the_screening_in_Å⁻¹": 1.45}, "notes_on_the_results": {"notes": ["The inverse range, μ = 1.45 Å⁻¹, is fitted to the screening, as calculated at 168 wavevectors in the random-phase approximation on r²SCAN's bands.", "Band gap in DD-RSH-CAM, with spin–orbit coupling: 4.93 eV, indirect, from a point near k = (0.53, 0.53, 0) to L. The least direct gap is 5.07 eV, at a point near k = (0.56, 0.56, 0). Without the coupling the band gap is 4.95 eV. Here k is in the reciprocal axes of the conventional cell."]}, "run_times": {"this_calculation": ["r²SCAN DFPT permittivity and Born charges with their ground state (3 atoms, 7×7×7 k-mesh, 8×8×8 k-mesh for the field's response in a reduced basis): 68 s on 4 vCPUs (Intel Xeon).", "RPA@r²SCAN dielectric matrix at one q-point with its ground state (3 atoms, 2×2×2 k-mesh, 361 empty bands, 150 eV screening cutoff): 4 s on 4 vCPUs (Intel Xeon).", "DD-RSH-CAM single point (3 atoms, 6×6×6 k-mesh): 6 s on 16 vCPUs (Intel Xeon).", "DD-RSH-CAM's screened stand-in single point with band energies (3 atoms, 6×6×6 k-mesh, bands at 4 k-points): 25 s on 16 vCPUs (Intel Xeon).", "r²SCAN+SOC single point with band energies (3 atoms, 5×5×5 k-mesh, with a search for the band edges over many further k-points): 23 s on 4 vCPUs (Intel Xeon).", "DD-RSH-CAM+SOC single point (3 atoms, 6×6×6 k-mesh): 18 s on 16 vCPUs (Intel Xeon).", "DD-RSH-CAM's screened stand-in+SOC single point with band energies (3 atoms, 6×6×6 k-mesh, bands at 2 k-points): 31 s on 16 vCPUs (Intel Xeon).", "Together these used 28 vCPU-minutes."]}}